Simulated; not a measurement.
{"formula": "Cu3Ga3SiSe8", "space_group": "P-4", "property": "point defect", "of": {"defect": "F on Se's site", "site": ["Se", "4h", 0.2479, 0.2488, 0.3895]}, "method": {"name": "HSE06 supercell at one k-point, with the atoms held where r²SCAN left them after a search in PBEsol, and corrected for its size", "program": "VASP 6.6.1, with our DFT code for the band gap and the permittivities, and pydefect 0.10.1 for the correction"}, "notes": ["Charges from +1 to −1 were calculated, in a supercell of 60 atoms whose images lie 11.2 Å apart. There, at one mean-value k-point, away from Γ, VASP relaxed twelve defect structures with PBEsol, and then, with r²SCAN, the best at each charge that the defect held. A relaxation stops, often at its first step in the second functional, once it is predicted to gain under 4 meV more in the first or 8 meV in the second, and that gain is counted. One that runs out of steps may have up to 50 meV left. The size correction (after Kumagai and Oba) uses a static permittivity of 10.4 to 11.1 by axis. Of two sites it is on the one that is lowest at a charge of +1, by 0.65 eV in PBEsol. Its other charges were started only there, and on another site its levels may differ.", "Only the nearest neighbours are listed, so longer bonds may be left out.", "The remaining notes are on the crystal's structure and ground state.", "r²SCAN puts Cu's and Ag's filled d levels too high, so such a compound's gap is typically 0.6 to 1.1 eV too narrow, and can close."], "values": {"host_band_gap_eV": 1.98, "stable_charges": [1, 0, -1], "transition_levels": [{"charges": "+1/0", "above_valence_band_eV": 1.36, "below_conduction_band_eV": 0.62}, {"charges": "0/-1", "above_valence_band_eV": 1.76, "below_conduction_band_eV": 0.22}]}, "structure": {"cell": {"a": 5.612, "c": 10.688}, "sites": [["Cu", "1a", 0, 0, 0], ["Cu", "2g", 0, 0.5, 0.2611], ["Ga", "1c", 0.5, 0.5, 0], ["Ga", "2g", 0, 0.5, 0.7418], ["Si", "1b", 0, 0, 0.5], ["Se", "4h", 0.2479, 0.2488, 0.3895], ["Se", "4h", 0.247, 0.7483, 0.1297]], "relaxed_in": "r²SCAN", "starting_structure": "a calculated one from the Materials Project"}, "ground_state": {"method": "r²SCAN", "program": "our DFT code", "energy_above_hull_meV_per_atom": 6, "magnetic_order": "none"}, "notes_on_the_results": {"notes": ["VASP then ran HSE06 on three of the defect's structures and on the perfect cell, with the atoms held. Those are the states that were stable in r²SCAN or might become so, and the hybrid hasn't tested any other charge. The valence-band top is the perfect cell's highest level, moved by r²SCAN's step from its k-point to the true top, and the gap of 2.0 eV is HSE06's by our DFT code.", "As the Fermi level rises through the gap, the defect's charge goes from +1 to 0, then −1. (+1/0) lies 1.36 eV above the valence-band top and 0.62 eV below the conduction-band bottom. (0/−1) lies 1.76 eV above the valence-band top and 0.22 eV below the conduction-band bottom.", "Counting from the valence-band top, the study from r²SCAN's energies, in the same gap, has (+1/0) at 1.24 eV; (0/−1) at 1.69 eV.", "At a charge of +1, it has 1 Si at 1.63 Å, where Se had 1 Si at 2.30 Å, 1 Cu at 2.41 Å and 1 Ga at 2.43 Å (of which 1 Cu is now 3.44 Å away and 1 Ga is now 3.12 Å away), and lies 0.8 Å off the site. At a charge of 0, with one unpaired electron and 46% of the atoms' spin on one Ga, it has 1 Si at 1.63 Å, where Se had 1 Si at 2.30 Å, 1 Cu at 2.41 Å and 1 Ga at 2.43 Å (of which 1 Cu is now 3.26 Å away and 1 Ga is now 2.74 Å away), and lies 0.9 Å off the site. At a charge of −1, it has 1 Si at 1.68 Å and 1 Cu at 2.37 Å, where Se had 1 Si at 2.30 Å, 1 Cu at 2.41 Å and 1 Ga at 2.43 Å (of which 1 Ga is now 2.86 Å away), and lies 1.0 Å off the site."], "on_the_method": {"known_error": "Twenty donors' levels were 0.13 eV from measured ones on average, but the eight deeper than 0.1 eV were 0.3 off and the worst 1.2."}}, "run_times": {"this_property": ["Our DFT code, r²SCAN single point (15 atoms, 36 k-points): 15 s on 4 vCPUs (Intel Xeon).", "Our DFT code, HSE06 single point with band energies (15 atoms, 75 k-points, bands at 2 k-points): 3.5 min on 16 vCPUs (AMD EPYC).", "Our DFT code, r²SCAN single point with band energies (15 atoms, 75 k-points, bands at 4 k-points): 22 s on 4 vCPUs (Intel Xeon).", "Our DFT code, r²SCAN DFPT Γ-point phonons, permittivity and Born charges with their ground state (15 atoms, 64 k-points, 216-point k-mesh for the density and further k-points of its own for the field's response): 3.0 min on 16 vCPUs (Intel Xeon).", "pydefect, finite-size charge corrections, 13 runs: 1 to 3 s each on 4 vCPUs (AMD EPYC), summing to 29 s.", "Its runs, timed or not, include those on the perfect crystal, and the semilocal search for the defect's structures."]}}